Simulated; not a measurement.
{"formula": "OsCl4", "space_group": "Cmmm", "property": "magnetic ordering temperature, exchange couplings and magnons", "method": {"name": "r²SCAN+rVV10 fit to collinear orders' energies, with a classical Monte Carlo", "program": "The DFT code and UppASD 6.0.2", "known_error": "On insulators in our tests, it came within a quarter of the measured ordering temperature for 8 of 17, and was mostly too high."}, "notes": ["These values belong to the calculated collinear order, which may well not be the real one, and another order would have others.", "The couplings are from the energies of collinear orders, with the relaxed crystal held. 14 runs were made, in cells of up to 20 atoms. The k-meshes have 48 to 96 points.", "The Curie–Weiss temperature is much rougher than an ordering temperature, and can have the wrong sign where couplings compete.", "A coupling's neighbours are the number of such pairs that an atom of its first site has, on average.", "With the same couplings, quantum spins S would have mean-field and Curie–Weiss temperatures (S + 1)/S times as large as these classical ones.", "The values leave out spin–orbit coupling.", "The remaining notes are on the crystal's structure and ground state.", "Without a U, the gap in r²SCAN+rVV10 of a compound with moments on an open d shell can be several times too narrow.", "The magnetic orders were compared without spin–orbit coupling, which is strong on Os, and can change which is lowest.", "r²SCAN+rVV10 can choose the wrong magnetic order, or give one to a crystal that really has none."], "caution": "Some of these results are doubtful; see the notes after them.", "structure": {"cell": {"a": 7.949, "b": 8.169, "c": 3.585}, "sites": [["Os", "2a", 0, 0, 0], ["Cl", "4g", 0.2846, 0, 0], ["Cl", "4j", 0, 0.1911, 0.5]], "relaxed_in": "r²SCAN+rVV10", "starting_structure": "a calculated one from the Materials Project"}, "values": {"neel_temperature_K": null, "mean_field_temperature_K": null, "curie_weiss_temperature_K": -69, "model_keeps_the_order": null, "magnon_bandwidth_meV": null, "mean_spins_with_what_they_induce_μB": {"Os": 2.0}, "chief_couplings": [{"pair": "Os–Os", "distance_Å": 3.58, "neighbours": 2, "spins": "parallel", "J_meV": -0.99}, {"pair": "Os–Os", "distance_Å": 5.7, "neighbours": 4, "spins": "opposed", "J_meV": -1.44}, {"pair": "Os–Os", "distance_Å": 6.73, "neighbours": 8, "spins": "opposed", "J_meV": -1.01}, {"pair": "Os–Os", "distance_Å": 7.17, "neighbours": 2, "spins": "parallel", "J_meV": -0.99}]}, "ground_state": {"method": "r²SCAN+rVV10", "program": "dft", "energy_above_hull_meV_per_atom": 0, "magnetic_order": "antiferromagnetic"}, "notes_on_the_results": {"notes": ["They are fitted to E = −Σ J e·e over pairs of unit vectors, so a positive J favours parallel spins. There are 4 couplings, out to 7.2 Å, which take in those of longer bonds. The fit misses the energies by 0.42 meV per spin, where those energies span 14 meV per spin. So large a misfit could hide weak couplings that matter, so the results are rough.", "All of one atom's couplings add up to: Os +9.92 meV. In such a sum each counts as positive where it favours this order. In the model, parallel spins lie 14 meV per spin above this order, with the structure held.", "Cooled in UppASD, the model ends in a spiral or canted state, 0.10 meV per spin below this order. That gain is 2.0% of the cooled state's energy. In that state the Os–Os pairs at 6.73 Å that are opposed in this order have a mean cosine of −0.77, and the Os–Os pairs at 7.17 Å that are parallel in this order have a mean cosine of +0.17. The gain is under twice what the fit misses its own energies by, so it doesn't show which state is really lower.", "In a classical Monte Carlo (UppASD) the cooled state orders at 28 K, against 39 K in mean field. Since that state isn't the collinear order that was calculated, neither of its temperatures is given as a value.", "The remaining notes are on the crystal's structure and ground state.", "Learned potentials relaxed some other structures of this formula and put them higher, and DFT didn't calculate them, so one may still be lower.", "By the formula's charges, its Os has four 5d electrons, and in an octahedron spin–orbit coupling usually leaves such an ion with no moment (J = 0). So the real crystal may well have no moments on Os, and no order of them. In our tests K₂OsBr₆ and Ba₂YIrO₆ kept their moments even with the coupling, though both are really non-magnetic (Warzanowski et al., doi:10.1103/PhysRevB.108.125120, 2023; and Hammerath et al., arXiv:1707.06027, 2017)."]}, "run_times": {"this_property": ["r²SCAN+rVV10 single point, 6 runs (10 atoms, spin-polarised): from 9 s to 12 s (both of those: 96 k-points) on 4 vCPUs (AMD EPYC), summing to 64 s.", "r²SCAN+rVV10 single point, 8 runs (spin-polarised): from 5 s (10 atoms, 80 k-points) to 16 s (20 atoms, 60 k-points) on 16 vCPUs (AMD EPYC), summing to 82 s.", "UppASD, classical Heisenberg Monte Carlo temperature scan with the model's ground state (2 spins and 16 couplings per cell, supercells of some thousands of spins): 28 s on 16 vCPUs (Intel Xeon).", "Together these used 34 vCPU-minutes."]}}